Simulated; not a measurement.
{"formula": "Ba2MgAgAu", "space_group": "P4/nmm", "property": "relaxed structure and formation energy", "method": {"name": "r²SCAN", "program": "dft", "known_error": "On alloys and other crystals with few anions or none in our tests, it missed measured formation enthalpies by 0.05 eV per atom and volumes by 1.5% on average. Its competing phases and elements may have used any of our builds. Put on one zero, their energies agreed within 0.13 meV per atom in nine of ten, but about one magnetic run in fifty ended in another state."}, "notes": ["A learned potential took the relaxation's first steps, and DFT finished it. No distortion of lower symmetry was looked for, except any that an order of spins or orbitals brings, so the crystal may be unstable against one.", "The values with spin–orbit coupling rest on a further run, with no atom moved. All the others leave it out.", "The hull is built from a list of measured and predicted phases of these elements, in the same method. Most of those were relaxed by a learned potential and then loosely by DFT, which in a few left the potential's cell as it was.", "In our tests the cohesive energies of 22 transition metals missed by 0.4 eV per atom on average, and a compound carries its elements' errors in proportion.", "The states at the Fermi level are averaged over about 0.1 eV.", "A label such as Ba1 counts that element's sites, in the structure's order.", "The formation energy is relative to bcc Ba, hcp Mg, fcc Ag and fcc Au.", "Our list of phases has no other structure of this formula, so none was compared."], "values": {"formation_energy_eV_per_atom": -0.424, "energy_above_hull_meV_per_atom": 34, "cohesive_energy_eV_per_atom": 2.84, "band_gap_eV": 0.0, "states_at_fermi_level_per_eV_per_atom": 0.67, "unenhanced_sommerfeld_coefficient_mJ_per_K2_per_mol_of_atoms": 1.58, "density_g_per_cm3": 5.76, "volume_Å3_per_atom": 34.82, "magnetic_order": "none", "formation_energy_with_spin_orbit_eV_per_atom": -0.42, "band_gap_with_spin_orbit_eV": 0.0, "states_at_fermi_level_with_spin_orbit_per_eV_per_atom": 0.67, "dimensions_of_bonding": 3, "is_polar": false, "nearest_neighbours_Å": {"Mg–Ag": 2.85, "Ba–Au": 3.28}, "neighbours": {"Ba1": "1 Au at 3.28 Å and 4 Ag at 3.58 Å", "Ba2": "5 Au (1 at 3.30 and 4 at 3.31 Å) [square pyramid]", "Mg": "4 Ag at 2.85 Å and 4 Mg at 3.31 Å", "Ag": "4 Mg at 2.85 Å and 4 Ba at 3.58 Å", "Au": "6 Ba (1 at 3.28, 1 at 3.30 and 4 at 3.31 Å) [octahedron]"}, "shortest_distances_of_other_pairs_Å": {"Ba–Mg": 3.81}, "lowest_mixture_of_other_formulas": [{"formula": "Ba4Ag3Au", "space_group": "Pm", "share_of_atoms": 0.4, "formation_energy_eV_per_atom": -0.398, "structure_is_from": "OQMD"}, {"formula": "BaMg2Au", "space_group": "Cmcm", "share_of_atoms": 0.4, "formation_energy_eV_per_atom": -0.483, "structure_is_from": "OQMD"}, {"formula": "Ba2AgAu", "space_group": "Pmc2_1", "share_of_atoms": 0.2, "formation_energy_eV_per_atom": -0.529, "structure_is_from": "OQMD"}], "energy_above_that_mixture_meV_per_atom": 34}, "structure": {"origin_choice": 2, "cell": {"a": 4.674, "c": 15.936}, "sites": [["Ba", "2c", 0.25, 0.25, 0.1887], ["Ba", "2c", 0.25, 0.25, 0.6015], ["Mg", "2a", 0.75, 0.25, 0], ["Ag", "2c", 0.25, 0.25, 0.8978], ["Au", "2c", 0.25, 0.25, 0.3947]], "relaxed_in": "r²SCAN", "before_relaxation": {"source": "a calculated one from the Alexandria database", "space_group": "P4/nmm", "origin_choice": 2, "cell": {"a": 4.722, "c": 15.952}, "sites": [["Ba", "2c", 0.25, 0.25, 0.1878], ["Ba", "2c", 0.25, 0.25, 0.6018], ["Mg", "2a", 0.75, 0.25, 0], ["Ag", "2c", 0.25, 0.25, 0.8974], ["Au", "2c", 0.25, 0.25, 0.3938]]}}, "notes_on_the_results": {"notes": ["No lower state came from starting with parallel spins. The first, coarse run had moments, which died in the relaxation."]}, "run_times": {"relaxation_and_ground_state": ["The learned potential PET-MAD, first guess at the structure, which DFT may not use (10 atoms): 11 s on 4 vCPUs (AMD EPYC).", "r²SCAN single point, 5 runs (10 atoms): from 10 s (128 k-points, light settings) to 24 s (128 k-points, spin-polarised, light settings) on 4 vCPUs, summing to 86 s.", "r²SCAN relaxation, 2 runs (10 atoms, 128 k-points, spin-polarised, 5 steps): 17 to 29 s each on 16 vCPUs.", "r²SCAN single point with band energies (10 atoms, 144 k-points, bands at 85 k-points): 19 s on 16 vCPUs (Intel Xeon).", "r²SCAN single point with density of states (10 atoms, 50 k-points, 400-point k-mesh for the density of states): 16 s on 4 vCPUs (AMD EPYC).", "r²SCAN+SOC single point with density of states (10 atoms, 50 k-points, 400-point k-mesh for the density of states): 17 s on 16 vCPUs (AMD EPYC).", "Together these used 29 vCPU-minutes."]}}